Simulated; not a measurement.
{"property": "formation energy and charge levels of a defect in a 2D semiconductor or insulator", "host": "monolayer WSe₂ (2H)", "formula": "WSe2", "defect": "Hf on a site of W beside O on a site of Se", "symbol": "Hf_W–O_Se", "series": ["Atoms on a site of W, beside O on a site of Se, in monolayer WSe₂, with what is put in changing", "Monolayers with Hf on the site of a cation beside O on the site of an anion, with the host changing"], "method": "Plane-wave PAW DFT in our DFT code, on a free-standing monolayer that repeats only in its plane, with no symmetry and no vibrations. r²SCAN+rVV10 made 64 rough relaxations in a cell of 48 sites at one k-point, from different sites, remade bonds, random moves and net spins, and from the lowest neutral shapes among 120 relaxations in the learned potential PET-MAD and in another. r²SCAN+rVV10 relaxed the lowest few at each charge in the main cell of 108 sites at Γ, and HSE06, which has no dispersion here, relaxed the lowest few of those, and each charge's shape at the next. r²SCAN+rVV10 also tried HSE06's lowest. rev-vdW-DF2 relaxed only r²SCAN+rVV10's lowest, or failing that HSE06's. Each of these three functionals has its own lattice, which is held. Forces were brought under 0.025 eV/Å. The charges from −2 to +2 were tried. The screened hybrid is a single point on HSE06's structure. It is r²SCAN with a share of exact exchange that follows the sheet's calculated screening, from 6% at short range to 100% at long range. Spin–orbit coupling is only in the values that name it, which are single points with any moment along the normal. Each listed charge's lowest state in the main cell was tested by our DFT code's search for lower electronic states. A charged cell is corrected to a lone defect by our own form of the dielectric-slab correction (after Komsa and others, Phys. Rev. X 4, 031044), with r²SCAN+rVV10's static polarisabilities and the far atoms' potentials.", "lab_check_and_known_error": "This kind missed its lab check for levels, sites and ionisation energies, and passed it for the type of doping. The levels were measured by tunnelling in Mo and W dichalcogenides on substrates, while these sheets are free, and are themselves uncertain by 0.1 to 0.35 eV. With spin–orbit shifts added, HSE06's one-electron levels missed 21 measured depths by 0.30 eV on average (14% of the gap, against a mark of 10%), mostly by being shallower, and ordered 87% of clearly different pairs rightly. Its charge transition levels missed 12 by 0.29 eV (15%), the screened hybrid's by 0.27 (14%), and both ordered only 55% rightly. HSE06 had the measured type of doping in 24 of 26 cases, and the site, shape or spin in 10 of 14, some of them measured on thicker crystals, and two hosts' ionisation energies missed by 3% on average. Before doubtful measurements were set aside those were 25 of 29, 10 of 15 and, for three hosts, 6%. No formation energy was checked against a measurement. In r²SCAN+rVV10, and mostly in Mo and W dichalcogenides, a cell about twice as large moved formation energies and levels by 0.02 eV on average (under 1% of the mean energy or gap), though a shallow carrier's can move by 0.2. In that functional VASP repeated 49 formation energies to 0.02 eV on average (0.7% of their mean size), and 99 levels to under 0.01 eV (0.3% of the gap). In 59 cases from across this kind, a search with three times the starts found an HSE06 state that was over 0.1 eV lower (4% of a typical gap) at 10 of 195 charges, by up to 0.85 eV, though at none in a Mo or W dichalcogenide.", "definitions": "A defect counts as named while its guests stay near their sites and no other atom leaves its own by most of a bond. Other defects of the same atoms, such as swaps, weren't searched in full. Charge transition levels are thermodynamic, between the lowest shapes and spins found at each charge, and include the weakly screened energy of charging a sheet in vacuum. Of the band gaps, only the screened hybrid's and G₀W₀'s have that energy too, so a level just beyond another method's edge (a negative depth) can be inside a free sheet's gap. The screened hybrid's depths can be a few tenths of an eV too large, as its gap is mostly wider than G₀W₀'s and lacks spin–orbit coupling. A substrate or a dielectric would narrow the gap, and make donors and acceptors shallower. A carrier spreads over the cell if its mean weight on the outer half of the atoms is over 60% of that on all. A charge that is only such a carrier isn't counted, and a method that doesn't hold a charge has no value for its levels. A defect that is positive at mid-gap acts as a donor, and one that is negative as an acceptor, while a neutral one may still be a deep trap. There two charges are given where a level lies within 0.1 eV, and a neutral defect's spread carrier counts as given up. The screening length is 2π times the in-plane polarisability. One-electron levels are Kohn–Sham eigenvalues above that method's valence band, aligned by the far atoms with no charge correction. They're among the ten bands on either side of the last filled one, less those that spread over the cell. Without spin or spin–orbit coupling each holds two electrons. HSE06's solid reservoirs have r²SCAN+rVV10's cells, which are scaled to its own minimum unless they hold layers, chains or molecules. In a limit that is rich in one of the host's elements, the monolayer sets the other's, and no further compound is considered. A method in which the monolayer is unstable against its elements has no such limits. Heights count from the bent sheet, and nearest atoms are in Å from the defect's middle, with z along the normal. Moments are Hirshfeld's. A small v is a vacancy.", "notes": ["Hf_W–O_Se(+1) has another spin within 0.05 eV in HSE06, so its spin is undecided.", "Hf_W–O_Se(+1) has opposed moments in HSE06, which favours them, so it may be a broken-symmetry stand-in for the true spin state. Its largest moment is 0.3 μB there, and 0.3 in r²SCAN+rVV10.", "Hf_W–O_Se(0) has another spin within 0.05 eV in HSE06, so its spin is undecided.", "Hf_W–O_Se(0) has opposed moments in HSE06, which favours them, so it may be a broken-symmetry stand-in for the true spin state. Its largest moment is 0.3 μB there, and 0.0 in r²SCAN+rVV10, where a search found a state only 4 meV lower, probably with moments.", "In HSE06 the level to the charge +2 lies well inside the valence band, and isn't listed.", "In the screened hybrid the charge +1 is stable over less than 0.15 eV, which is within the method's error."], "host_values": {"lattice_constants_Å": {"HSE06": [3.287], "r²SCAN+rVV10": [3.299], "rev-vdW-DF2": [3.304]}, "bonds_in_HSE06_Å": {"W–Se": [2.52]}, "band_gap_eV": {"HSE06": 2.08, "screened hybrid": 2.58, "r²SCAN+rVV10": 1.7, "rev-vdW-DF2": 1.6, "r²SCAN+rVV10 with spin–orbit coupling": 1.41, "G₀W₀ from r²SCAN, on HSE06's structure": 2.35}, "valence_band_from_the_vacuum_eV": {"HSE06": -5.47, "screened hybrid": -5.77, "r²SCAN+rVV10": -5.34, "rev-vdW-DF2": -5.31, "r²SCAN+rVV10 with spin–orbit coupling": -5.09}, "static_screening_length_in_r²SCAN+rVV10_Å": 44.1, "formation_energy_eV_per_formula_unit": {"HSE06": -1.94, "r²SCAN+rVV10": -1.62, "rev-vdW-DF2": -1.48}}, "formation_energy_when_neutral_eV": {"from hcp Hf, O₂ gas, bcc W and solid Se (P3_121)": {"HSE06": -2.67, "r²SCAN+rVV10": -3.26, "rev-vdW-DF2": -3.07}, "on the two limits": "They are lower bounds, since a guest's own compounds with the host's elements may form first, which can raise them by several eV.", "W-rich, with Hf from hcp Hf and O from O₂ gas": {"HSE06": -3.65, "r²SCAN+rVV10": -4.07, "rev-vdW-DF2": -3.81}, "Se-rich, with Hf from hcp Hf and O from O₂ gas": {"HSE06": -4.62, "r²SCAN+rVV10": -4.88, "rev-vdW-DF2": -4.55}}, "energy_to_part_it_into_its_two_neutral_defects_eV": {"HSE06": 0.53, "r²SCAN+rVV10": 0.48, "rev-vdW-DF2": 0.5}, "charge_with_the_Fermi_level_at_mid_gap": {"HSE06": "-1", "screened hybrid": "-1", "r²SCAN+rVV10": "-1", "rev-vdW-DF2": "-1"}, "charges_stable_within_the_gap": {"HSE06": [0, -1, -2], "screened hybrid": [1, 0, -1, -2]}, "charge_transition_levels": [{"transition": "(+1/0)", "caution": "Some of these results are doubtful; see the notes after them.", "from_the_vacuum_eV": {"HSE06": -5.62, "screened hybrid": -5.63, "r²SCAN+rVV10": -5.55}, "above_the_valence_band_eV": {"HSE06": -0.15, "screened hybrid": 0.14, "r²SCAN+rVV10": -0.21}, "below_the_conduction_band_eV": {"HSE06": 2.22, "screened hybrid": 2.44, "r²SCAN+rVV10": 1.91}, "notes_on_the_results": {"caution": ["The defect overlaps its images, so this value depends on the cell's size. In r²SCAN+rVV10 it moves by -0.15 eV from Γ to the zone's boundary."]}}, {"transition": "(0/-1)", "from_the_vacuum_eV": {"HSE06": -4.77, "screened hybrid": -4.78, "r²SCAN+rVV10": -4.78, "rev-vdW-DF2": -4.78, "r²SCAN+rVV10 with spin–orbit coupling": -4.71}, "above_the_valence_band_eV": {"HSE06": 0.71, "screened hybrid": 0.98, "r²SCAN+rVV10": 0.56, "rev-vdW-DF2": 0.54, "r²SCAN+rVV10 with spin–orbit coupling": 0.38}, "below_the_conduction_band_eV": {"HSE06": 1.37, "screened hybrid": 1.59, "r²SCAN+rVV10": 1.14, "rev-vdW-DF2": 1.06, "r²SCAN+rVV10 with spin–orbit coupling": 1.03}}, {"transition": "(-1/-2)", "from_the_vacuum_eV": {"HSE06": -3.79, "screened hybrid": -3.8, "r²SCAN+rVV10": -3.79, "rev-vdW-DF2": -3.84, "r²SCAN+rVV10 with spin–orbit coupling": -3.76}, "above_the_valence_band_eV": {"HSE06": 1.68, "screened hybrid": 1.96, "r²SCAN+rVV10": 1.56, "rev-vdW-DF2": 1.47, "r²SCAN+rVV10 with spin–orbit coupling": 1.33}, "below_the_conduction_band_eV": {"HSE06": 0.4, "screened hybrid": 0.61, "r²SCAN+rVV10": 0.15, "rev-vdW-DF2": 0.13, "r²SCAN+rVV10 with spin–orbit coupling": 0.08}}], "agreement_of_the_methods": "HSE06, r²SCAN+rVV10 and rev-vdW-DF2 agree on the sign of the formation energy from the elements, and span 0.59 eV, or 18% of the largest. HSE06, screened hybrid, r²SCAN+rVV10 and rev-vdW-DF2 agree on its charge at mid-gap. From the vacuum, the 3 functionals' (+1/0) levels span 0.08 eV, or 4% of HSE06's gap. From the vacuum, the 4 functionals' (0/-1) levels span 0.01 eV, or 0% of HSE06's gap. From the vacuum, the 4 functionals' (-1/-2) levels span 0.05 eV, or 2% of HSE06's gap.", "states": [{"charge": 1, "method": "HSE06", "net_spin_μB": 1, "structure": "One Hf lies 0.15 Å sideways from a site of W, with 1 O at 2.08 Å, 5 Se at 2.63 (×2), 2.65 (×2) and 2.69 Å and 6 W at 3.18 (×2), 3.37 (×2) and 3.49 (×2) Å. One O lies 0.73 Å inwards and 0.14 Å sideways from a site of Se, with 2 W at 2.05 Å and 1 Hf at 2.08 Å. The two sites are 2.52 Å apart. The Hf and the O are 2.08 Å apart.", "largest_moments_μB": ["W 0.34", "W -0.33", "W 0.32", "W 0.28", "W -0.23", "W 0.21", "Hf 0.07"], "Bader_charges_e": ["Hf +2.02", "O -1.22"], "one_electron_levels_in_the_gap_eV": {"HSE06": ["0.49: up, empty, 56% on W, 31% on Se, 10% on Hf", "1.83: up, empty, 76% on W, 23% on Se", "0.40: down, empty, 62% on W, 29% on Se, 7% on Hf", "0.70: down, empty, 55% on W, 32% on Se, 10% on Hf"]}, "charge_correction_eV": 0.7, "nearest_atoms": ["Hf -0.01 -0.94 -0.02", "O 0.01 0.94 0.86", "W 1.56 1.83 -0.15", "W -1.55 1.83 -0.15", "Se 1.71 -2.05 1.65", "Se -1.71 -2.05 1.65", "Se 1.72 -2.09 -1.68", "Se -1.72 -2.09 -1.68", "Se 0.00 0.92 -1.96", "Se 3.18 0.83 1.58", "Se -3.17 0.82 1.57", "Se -1.60 3.63 1.59", "Se 1.61 3.64 1.59", "W 1.71 -3.99 0.00", "W 3.36 -1.11 -0.03", "W -3.36 -1.11 -0.03", "W -1.71 -3.99 0.00", "W 0.00 4.61 -0.08"], "next_states_found": [{"higher_by_eV": {"HSE06": 0.01}, "net_spin_μB": 3, "structure": "One Hf lies 0.15 Å sideways from a site of W, with 1 O at 2.08 Å, 5 Se at 2.65 (×4) and 2.69 Å and 6 W at 3.18 (×2), 3.37 (×2) and 3.49 (×2) Å. One O lies 0.72 Å inwards and 0.14 Å sideways from a site of Se, with 2 W at 2.06 Å and 1 Hf at 2.08 Å. The two sites are 2.52 Å apart. The Hf and the O are 2.08 Å apart."}]}, {"charge": 0, "method": "HSE06", "net_spin_μB": 0, "structure": "One Hf lies 0.17 Å sideways from a site of W, with 1 O at 2.07 Å, 5 Se at 2.62, 2.64 and 2.66 (×3) Å and 6 W at 3.11, 3.18, 3.28, 3.41, 3.48 and 3.52 Å. One O lies 0.72 Å inwards and 0.13 Å sideways from a site of Se, with 2 W at 2.03 and 2.07 Å and 1 Hf at 2.07 Å. The two sites are 2.52 Å apart. The Hf and the O are 2.07 Å apart.", "largest_moments_μB": ["W 0.34", "W -0.30", "W -0.27", "W 0.26", "W 0.06"], "Bader_charges_e": ["Hf +2.00", "O -1.22"], "one_electron_levels_in_the_gap_eV": {"HSE06": ["0.64: up, empty, 55% on W, 31% on Se, 10% on Hf", "0.74: down, empty, 56% on W, 33% on Se, 9% on Hf"], "r²SCAN+rVV10 with spin–orbit coupling": ["0.07 (×2): filled", "0.13 (×2): empty"]}, "nearest_atoms": ["Hf -0.03 -0.93 -0.04", "O 0.03 0.93 0.86", "W 1.56 1.82 -0.15", "W -1.57 1.76 -0.15", "Se 1.71 -2.05 1.63", "Se -1.70 -2.06 1.65", "Se 1.72 -2.09 -1.67", "Se -1.71 -2.10 -1.71", "Se 0.00 0.91 -1.97", "Se 3.18 0.82 1.57", "Se -3.18 0.84 1.59", "Se 1.61 3.63 1.59", "Se -1.60 3.61 1.58", "W -3.31 -1.07 -0.04", "W -1.70 -3.98 -0.01", "W 1.72 -3.99 0.00", "W 3.37 -1.12 -0.03", "W 0.01 4.61 -0.08"], "next_states_found": [{"higher_by_eV": {"HSE06": 0.02}, "net_spin_μB": 2, "structure": "One Hf lies 0.16 Å sideways from a site of W, with 1 O at 2.08 Å, 5 Se at 2.62 (×2) and 2.66 (×3) Å and 6 W at 3.11, 3.18, 3.27, 3.40, 3.47 and 3.52 Å. One O lies 0.71 Å inwards and 0.13 Å sideways from a site of Se, with 2 W at 2.04 and 2.07 Å and 1 Hf at 2.08 Å. The two sites are 2.52 Å apart. The Hf and the O are 2.07 Å apart."}]}, {"charge": -1, "method": "HSE06", "net_spin_μB": 1, "structure": "One Hf lies 0.17 Å sideways from a site of W, with 1 O at 2.07 Å, 5 Se at 2.65 Å and 6 W at 3.11 (×2), 3.32 (×2) and 3.50 (×2) Å. One O lies 0.70 Å inwards and 0.12 Å sideways from a site of Se, with 2 W at 2.05 Å and 1 Hf at 2.07 Å. The two sites are 2.52 Å apart. The Hf and the O are 2.06 Å apart.", "largest_moments_μB": ["W 0.31", "W 0.31", "Hf 0.09"], "Bader_charges_e": ["Hf +1.98", "O -1.22"], "one_electron_levels_in_the_gap_eV": {"HSE06": ["0.18: up, filled, 52% on W, 33% on Se, 10% on Hf, 5% on O", "0.18: down, filled, 62% on W, 29% on Se, 6% on Hf", "0.91: down, empty, 55% on W, 34% on Se, 8% on Hf"], "r²SCAN+rVV10 with spin–orbit coupling": ["0.03: filled", "0.13: filled", "0.35: empty"]}, "charge_correction_eV": 0.77, "nearest_atoms": ["Hf 0.00 -0.92 -0.05", "O 0.00 0.92 0.88", "W -1.57 1.76 -0.14", "W 1.57 1.76 -0.14", "Se 1.69 -2.05 1.64", "Se -1.69 -2.05 1.64", "Se 1.71 -2.10 -1.70", "Se -1.71 -2.10 -1.70", "Se 0.00 0.89 -1.97", "Se 3.18 0.83 1.59", "Se -3.18 0.83 1.59", "Se -1.60 3.60 1.59", "Se 1.60 3.60 1.59", "W 3.31 -1.08 -0.04", "W -3.31 -1.08 -0.04", "W 1.71 -3.98 -0.01", "W -1.71 -3.98 -0.01", "W 0.00 4.60 -0.08"]}, {"charge": -2, "method": "HSE06", "net_spin_μB": 0, "structure": "One Hf lies 0.13 Å sideways from a site of W, with 1 O at 2.11 Å, 5 Se at 2.62 (×4) and 2.65 Å and 6 W at 3.14 (×2), 3.31 (×2) and 3.42 (×2) Å. One O lies 0.70 Å inwards and 0.11 Å sideways from a site of Se, with 2 W at 2.04 Å and 1 Hf at 2.11 Å. The two sites are 2.52 Å apart. The Hf and the O are 2.12 Å apart.", "Bader_charges_e": ["Hf +1.96", "O -1.22"], "one_electron_levels_in_the_gap_eV": {"HSE06": ["0.24 (×2): filled, 64% on W, 30% on Se, 6% on Hf", "0.45: filled, 52% on W, 34% on Se, 10% on Hf"], "r²SCAN+rVV10 with spin–orbit coupling": ["0.21 (×2): filled", "0.28 (×2): filled"]}, "charge_correction_eV": 3.04, "nearest_atoms": ["Hf 0.00 -0.94 -0.09", "O 0.00 0.94 0.88", "W -1.55 1.79 -0.15", "W 1.56 1.79 -0.14", "Se 1.67 -2.00 1.65", "Se -1.67 -2.00 1.65", "Se 1.70 -2.06 -1.74", "Se -1.70 -2.06 -1.74", "Se 0.00 0.92 -1.98", "Se 3.18 0.85 1.57", "Se -3.18 0.85 1.57", "Se -1.60 3.63 1.59", "Se 1.60 3.63 1.59", "W 3.31 -1.06 -0.05", "W -3.31 -1.06 -0.06", "W 1.66 -3.94 -0.02", "W -1.66 -3.94 -0.02", "W 0.00 4.63 -0.08"]}], "run_times": ["r²SCAN+rVV10 single point in our DFT code (48 atoms): 18 s on 4 vCPUs (AMD EPYC).", "r²SCAN+rVV10 rough relaxations of the search, up to eight in turn, in our DFT code, 15 runs (48 atoms): 53 to 2,324 s each on 4 vCPUs (AMD EPYC 9755).", "relaxations with a learned potential, and not DFT (48 atoms): 5 s on one shared H100.", "relaxations with the learned potential PET-MAD, and not DFT (48 atoms): 94 s on 16 vCPUs (AMD EPYC).", "r²SCAN+rVV10 single point in our DFT code, 6 runs (108 atoms): 47 to 247 s each on 16 vCPUs (AMD EPYC, AMD EPYC 9755, Intel Xeon 6975P-C).", "r²SCAN+rVV10 relaxation in our DFT code, 8 runs (108 atoms): 120 to 1,322 s each on 16 vCPUs (AMD EPYC 9755, Intel Xeon 6975P-C).", "HSE06 single point in our DFT code (108 atoms): 17 s on one H200.", "HSE06 relaxation in our DFT code, 9 runs (108 atoms): 18 to 34 s each on one H100.", "HSE06 search for a lower electronic state in our DFT code, 5 runs (108 atoms): 62 to 121 s each on one H100.", "screened hybrid single point in our DFT code (108 atoms): 36 s on one H200.", "screened hybrid single point with a search for a lower electronic state in our DFT code, 5 runs (108 atoms): 60 to 161 s each on one H100.", "rev-vdW-DF2 single point in our DFT code (108 atoms): 42 s on 16 vCPUs (AMD EPYC).", "rev-vdW-DF2 relaxation with a search for a lower electronic state in our DFT code, 5 runs (108 atoms): 121 to 990 s each on 16 vCPUs (AMD EPYC 9755, Intel Xeon 6975P-C).", "r²SCAN+rVV10 search for a lower electronic state in our DFT code, 4 runs (108 atoms): 612 to 2,643 s each on 16 vCPUs (AMD EPYC 9755).", "r²SCAN+rVV10 spin–orbit single point in our DFT code (108 atoms): 15 s on one H200.", "r²SCAN+rVV10 spin–orbit single point with a search for a lower electronic state in our DFT code, 4 runs (108 atoms): 24 to 67 s each on one H100."]}